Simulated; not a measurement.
{"material": "amorphous SiO₂/largely crystalline HfO₂ with an oxide layer of 75% Ho and 25% U", "family": "dipole layers between amorphous silica and largely crystalline hafnia", "design": {"dopant": "U", "codopant": "Ho", "share": 75}, "added_cations_1e14_per_cm2": {"Ho": 5.44, "U": 1.81}, "method": "Learned potentials made this structure. NEP89 quenched the two films, and PET-MAD relaxed them, and then, with every mass set to 25 u, melted the middle of the stack at 5000 K, held it at 3200 K for 4.5 ps, cooled it to 1400 K in 9 ps and then to 100 K, and relaxed it. r²SCAN in our DFT code at 500 eV (PAW, Γ point, dipole correction) then relaxed it for up to 12 steps, towards 0.12 eV/Å. Atoms tagged 0 stayed where the potentials put them, and those tagged 2 moved as one body. The undoped stacks' and crystalline oxides' values were calculated beforehand in our DFT code, with the same PAW files. A threshold shift is the vacuum step of a blank, which is the same stack with a layer of HfO₂, less this stack's. The learned potential is poor for open 4f shells, so it melted Y in place of Ho, and only the DFT relaxation tells the two apart. There Ho is trivalent, with its 4f electrons held in the core, so their levels are left out of the gap.", "check_against_measurements": "This method missed its check: for six elements, differences between mean shifts were 0.32 V off, where 0.25 was allowed and predicting no change gives 0.44. That supports a large change's direction, and not its size. The other quantities are unchecked. No measured shift was compared for Ho. No measured shift was compared for U.", "limits": "There is no silicon channel, gate metal or fixed charge, and the layer was put at the interface by hand. The potentials have no explicit long-range electrostatics. PET-MAD's energies favour large dipoles more than r²SCAN's do, so it probably exaggerates differences between layers. The slab's free faces can set its gap. The melt's height is fixed by an assumed volume for each oxide, which the added thickness mostly repeats.", "note": "This is one small glass. Its step scatters from glass to glass by 0.6 to 1.2 V, depending on the layer, so only the mean of many is a prediction. A state's shares are as our DFT code divides it among the atoms, and another division would give other shares.", "caution": "Some of these results are doubtful; see the notes after them.", "zero_of_the_shifts": "The blank only adds HfO₂ to HfO₂, which should shift nothing, yet its vacuum step lies 0.26 ± 0.05 V from that of the stack with no layer, for an unknown cause. So the zero of these shifts is unsure by about that much, and those from the blank were mostly more negative than the measured ones. This layer's mean shift is negative from the blank and positive from the stack with no layer, so the calculation doesn't show which way it moves a threshold.", "threshold_shift_of_all_cells_V": {"mean": -0.225, "standard_error": 0.073, "cells": 126, "mean_from_the_stack_with_no_layer": 0.042}, "r2SCAN": {"vacuum_step_hafnia_less_silica_eV": -1.91, "slab_gap_eV": 2.129, "highest_filled_state_shares": {"O": 0.91, "Si": 0.02, "Hf": 0.02, "Ho": 0.01, "U": 0.04}, "lowest_empty_state_shares": {"O": 0.1, "Si": 0.0, "Hf": 0.01, "Ho": 0.0, "U": 0.89}, "threshold_shift_V": 0.894, "largest_force_left_eV_per_angstrom": 0.101, "dopants": {"Ho": {"effective_coordination_number": 5.41, "oxygen_bond_angstrom": 2.261, "share_of_its_oxygens_on_Si": 0.42, "share_of_its_oxygens_on_Hf": 0.48}, "U": {"effective_coordination_number": 4.28, "oxygen_bond_angstrom": 1.995, "share_of_its_oxygens_on_Si": 0.11, "share_of_its_oxygens_on_Hf": 0.22}}, "Si_O_Si_bridges": 43, "oxygens_on_one_Si": 10, "O_O_bonds": 0}, "structure_from_the_learned_potentials": {"cell_angstrom": [10.5, 10.5, 30.0], "elements": "O Si O O O Si Si Si Si O O Si O O O O Si O O O O O O Si O Si O O O O O Si O O O O Si O O Si O O Si O Si Si O O O Si Si Si Si O Si Si O Si O O O Si Si O O O O O O O O O O Hf O O O Hf Hf Hf O O O Hf O O O O Hf Hf Hf Hf O Hf Hf O O O O O Hf Hf O O O Hf Hf Hf O O O O O O O Hf O O O O O O O Hf O O Hf Hf Hf O O Hf O O O O Hf O O O O O O Hf Ho Ho O Ho Ho O O O Ho O O O O O O O O U O O U O Ho", "tags": "10011101111111000001100011010111011110101011100001010001110100000111000122221112212121111111212211222121222122221112111221121212211122112211221211111111111111111111111", "positions_angstrom": [[6.245, 1.051, 14.417], [4.524, 10.298, 6.094], [1.972, 4.996, 6.64], [3.511, 0.006, 10.129], [1.451, 4.442, 10.901], [3.307, 1.077, 11.293], [3.104, 3.962, 7.211], [7.389, 4.42, 15.406], [5.856, 8.013, 10.731], [1.064, 8.87, 10.413], [8.372, 6.375, 12.758], [8.565, 7.409, 11.535], [1.135, 8.404, 13.041], [7.182, 2.38, 10.209], [4.598, 0.019, 7.732], [3.506, 0.895, 5.431], [0.924, 6.164, 7.106], [7.426, 4.479, 6.488], [9.435, 8.549, 8.804], [9.58, 4.044, 12.097], [7.903, 0.774, 12.526], [1.912, 10.171, 7.036], [0.801, 6.593, 8.675], [9.848, 1.529, 6.439], [7.372, 7.458, 10.482], [8.226, 4.812, 12.474], [3.828, 8.836, 5.87], [2.364, 0.135, 12.248], [4.62, 3.964, 6.544], [1.359, 3.467, 16.873], [4.042, 4.416, 11.262], [0.137, 7.758, 9.603], [3.237, 8.404, 8.389], [5.692, 8.839, 12.077], [4.51, 1.445, 12.287], [0.678, 5.734, 13.183], [1.173, 9.567, 11.919], [7.57, 10.186, 7.688], [7.224, 3.049, 16.238], [2.565, 8.672, 6.915], [2.414, 6.808, 14.823], [9.697, 3.078, 6.845], [8.929, 10.44, 11.651], [4.972, 5.765, 13.316], [4.244, 5.906, 11.916], [2.15, 1.126, 6.314], [9.974, 0.565, 7.752], [9.91, 5.659, 6.722], [6.497, 2.114, 7.075], [2.879, 3.969, 10.225], [7.138, 0.727, 6.504], [1.784, 6.924, 13.351], [8.919, 4.444, 7.193], [8.658, 4.427, 8.812], [4.135, 9.626, 9.017], [7.344, 3.879, 9.687], [5.513, 8.947, 9.48], [0.688, 4.306, 12.362], [6.092, 4.233, 8.69], [10.454, 0.135, 12.088], [2.488, 2.455, 7.21], [8.942, 10.105, 8.57], [6.124, 3.7, 7.146], [1.508, 7.546, 6.432], [8.492, 1.073, 5.659], [7.214, 4.611, 11.206], [8.738, 0.116, 10.08], [9.909, 6.947, 10.799], [3.309, 4.565, 8.676], [6.03, 0.002, 5.558], [0.724, 1.404, 5.582], [2.812, 2.347, 10.402], [3.656, 2.817, 22.751], [5.406, 3.934, 23.032], [0.16, 5.344, 22.55], [5.4, 5.305, 24.501], [10.346, 4.589, 18.75], [7.197, 0.385, 20.412], [6.943, 5.401, 20.42], [7.159, 1.351, 24.142], [7.157, 0.094, 22.56], [8.879, 1.637, 20.795], [1.905, 0.055, 24.514], [7.49, 7.136, 16.285], [7.154, 8.068, 22.743], [5.51, 9.427, 20.878], [5.375, 4.148, 20.956], [1.87, 9.473, 20.92], [1.754, 8.174, 19.201], [3.627, 0.262, 20.288], [0.328, 5.49, 20.481], [1.956, 2.806, 18.786], [3.645, 5.345, 22.55], [8.921, 3.031, 19.31], [8.91, 3.933, 23.035], [8.903, 5.307, 24.502], [1.837, 4.066, 20.768], [3.62, 4.091, 18.763], [8.912, 0.055, 24.512], [5.407, 0.056, 24.515], [5.404, 9.186, 23.042], [3.651, 5.193, 20.417], [3.654, 0.093, 22.558], [1.691, 6.948, 17.702], [0.159, 2.818, 22.753], [3.65, 6.596, 24.136], [1.907, 3.935, 23.039], [0.195, 0.442, 20.439], [0.158, 0.095, 22.554], [0.153, 8.069, 22.746], [5.41, 2.498, 24.561], [1.899, 7.748, 24.565], [8.908, 4.455, 20.894], [3.384, 1.448, 18.496], [7.61, 1.627, 18.59], [3.658, 1.348, 24.142], [5.113, 6.516, 20.007], [10.332, 7.293, 19.952], [5.762, 7.621, 17.207], [1.909, 2.497, 24.569], [5.405, 7.745, 24.564], [3.662, 9.071, 19.004], [5.648, 0.906, 16.916], [7.152, 6.598, 24.131], [8.706, 5.311, 15.79], [7.149, 5.344, 22.546], [5.608, 8.247, 19.109], [8.905, 9.186, 23.038], [0.159, 1.346, 24.142], [7.477, 4.037, 13.747], [0.23, 9.612, 18.849], [8.994, 8.434, 19.018], [7.161, 2.819, 22.748], [8.9, 7.748, 24.562], [2.18, 6.594, 20.427], [0.073, 1.899, 18.891], [1.903, 9.186, 23.039], [3.652, 8.068, 22.752], [7.182, 4.163, 18.917], [1.966, 1.454, 20.537], [1.903, 5.306, 24.512], [8.908, 2.498, 24.568], [8.906, 9.551, 20.861], [0.153, 6.6, 24.135], [5.392, 2.652, 18.426], [4.634, 6.91, 15.075], [2.253, 0.404, 15.327], [6.442, 2.355, 12.236], [0.375, 5.624, 16.793], [9.248, 7.443, 17.279], [3.797, 2.518, 15.119], [7.739, 9.504, 15.964], [6.825, 9.476, 13.691], [4.634, 9.354, 14.747], [6.198, 5.394, 15.902], [7.216, 9.575, 18.811], [7.498, 7.134, 19.599], [4.942, 6.696, 10.701], [5.406, 1.376, 20.214], [2.839, 6.701, 12.14], [9.377, 1.356, 15.786], [7.563, 0.95, 16.365], [8.63, 8.891, 12.214], [6.788, 7.544, 14.557], [4.161, 0.729, 14.916], [1.188, 3.158, 13.358], [0.99, 2.133, 15.21]]}, "structure_after_r2SCAN": {"cell_angstrom": [10.5, 10.5, 30.0], "elements": "O Si O O O Si Si Si Si O O Si O O O O Si O O O O O O Si O Si O O O O O Si O O O O Si O O Si O O Si O Si Si O O O Si Si Si Si O Si Si O Si O O O Si Si O O O O O O O O O O Hf O O O Hf Hf Hf O O O Hf O O O O Hf Hf Hf Hf O Hf Hf O O O O O Hf Hf O O O Hf Hf Hf O O O O O O O Hf O O O O O O O Hf O O Hf Hf Hf O O Hf O O O O Hf O O O O O O Hf Ho Ho O Ho Ho O O O Ho O O O O O O O O U O O U O Ho", "tags": "10011101111111000001100011010111011110101011100001010001110100000111000122221112212121111111212211222121222122221112111221121212211122112211221211111111111111111111111", "positions_angstrom": [[6.261, 1.386, 14.314], [4.524, 10.298, 6.094], [1.972, 4.996, 6.64], [3.573, 0.041, 10.136], [1.477, 4.508, 10.857], [3.35, 1.12, 11.287], [3.104, 3.962, 7.211], [7.397, 4.811, 15.288], [5.884, 8.045, 10.699], [1.107, 8.967, 10.316], [8.427, 6.512, 12.739], [8.609, 7.57, 11.542], [1.099, 8.482, 12.912], [7.162, 2.446, 10.251], [4.598, 0.019, 7.732], [3.506, 0.895, 5.431], [0.924, 6.164, 7.106], [7.426, 4.479, 6.488], [9.435, 8.549, 8.804], [9.6, 4.181, 12.035], [7.914, 0.963, 12.462], [1.912, 10.171, 7.036], [0.801, 6.593, 8.675], [9.848, 1.529, 6.439], [7.428, 7.572, 10.48], [8.258, 4.968, 12.402], [3.828, 8.836, 5.87], [2.374, 0.2, 12.22], [4.62, 3.964, 6.544], [1.659, 4.216, 16.474], [4.052, 4.462, 11.291], [0.174, 7.804, 9.579], [3.237, 8.404, 8.389], [5.625, 8.856, 12.042], [4.549, 1.498, 12.297], [0.762, 5.805, 13.147], [1.177, 9.674, 11.816], [7.57, 10.186, 7.688], [7.02, 3.467, 16.089], [2.565, 8.672, 6.915], [2.438, 7.009, 14.681], [9.697, 3.078, 6.845], [8.929, 10.59, 11.607], [4.987, 5.944, 13.288], [4.291, 5.98, 11.867], [2.15, 1.126, 6.314], [9.974, 0.565, 7.752], [9.91, 5.659, 6.722], [6.497, 2.114, 7.075], [2.909, 4.005, 10.223], [7.138, 0.727, 6.504], [1.824, 7.042, 13.19], [8.919, 4.444, 7.193], [8.658, 4.427, 8.812], [4.135, 9.626, 9.017], [7.346, 3.919, 9.679], [5.526, 8.955, 9.442], [0.708, 4.382, 12.304], [6.092, 4.233, 8.69], [10.473, 0.254, 11.967], [2.488, 2.455, 7.21], [8.942, 10.105, 8.57], [6.124, 3.7, 7.146], [1.508, 7.546, 6.432], [8.492, 1.073, 5.659], [7.233, 4.722, 11.16], [8.692, 0.174, 10.042], [9.971, 7.084, 10.844], [3.309, 4.565, 8.676], [6.03, 0.002, 5.558], [0.724, 1.404, 5.582], [2.85, 2.39, 10.407], [4.009, 3.698, 22.253], [5.759, 4.815, 22.534], [0.512, 6.225, 22.052], [5.753, 6.186, 24.003], [10.776, 5.356, 18.326], [7.548, 1.221, 19.942], [7.306, 6.259, 19.931], [7.512, 2.232, 23.644], [7.51, 0.975, 22.062], [9.256, 2.497, 20.346], [2.258, 0.936, 24.016], [7.676, 7.544, 16.081], [7.507, 8.949, 22.245], [5.884, 10.283, 20.385], [5.73, 5.01, 20.432], [2.189, 10.333, 20.411], [2.105, 9.02, 18.698], [3.955, 1.148, 19.801], [0.691, 6.364, 19.994], [2.277, 3.717, 18.399], [3.998, 6.226, 22.052], [9.274, 3.852, 18.845], [9.263, 4.814, 22.537], [9.256, 6.188, 24.004], [2.22, 4.946, 20.306], [3.96, 4.998, 18.281], [9.265, 0.936, 24.014], [5.76, 0.936, 24.017], [5.757, 10.066, 22.544], [4.013, 6.106, 19.935], [4.006, 0.974, 22.06], [2.03, 7.664, 17.319], [0.512, 3.699, 22.255], [4.003, 7.477, 23.638], [2.26, 4.816, 22.541], [0.523, 1.249, 19.926], [0.511, 0.976, 22.056], [0.506, 8.95, 22.248], [5.763, 3.379, 24.063], [2.252, 8.629, 24.067], [9.26, 5.32, 20.4], [3.716, 2.356, 18.071], [7.895, 2.428, 18.236], [4.011, 2.229, 23.644], [5.491, 7.446, 19.684], [10.654, 8.154, 19.483], [5.903, 8.176, 16.881], [2.262, 3.378, 24.071], [5.757, 8.626, 24.066], [3.991, 9.933, 18.525], [5.776, 1.217, 16.801], [7.504, 7.479, 23.633], [8.746, 5.656, 15.643], [7.502, 6.225, 22.048], [5.924, 9.101, 18.637], [9.258, 10.067, 22.54], [0.512, 2.228, 23.644], [7.486, 4.266, 13.688], [0.571, 10.421, 18.292], [9.374, 9.209, 18.416], [7.514, 3.7, 22.25], [9.253, 8.629, 24.064], [2.525, 7.482, 19.977], [0.407, 2.686, 18.374], [2.255, 10.067, 22.541], [4.005, 8.95, 22.254], [7.547, 5.006, 18.442], [2.272, 2.318, 20.078], [2.256, 6.187, 24.014], [9.261, 3.379, 24.07], [9.251, 10.384, 20.323], [0.505, 7.481, 23.637], [5.713, 3.544, 18.032], [4.748, 7.262, 14.941], [2.306, 0.726, 15.412], [6.428, 2.557, 12.242], [0.787, 6.35, 16.27], [9.572, 8.033, 16.78], [3.765, 2.807, 14.966], [7.878, 9.912, 15.636], [6.758, 9.771, 13.537], [4.671, 9.653, 14.654], [6.245, 5.828, 15.81], [7.599, 10.397, 18.28], [7.831, 7.93, 18.948], [5.041, 6.68, 10.635], [5.732, 2.227, 19.788], [2.884, 6.814, 12.001], [9.41, 1.887, 15.669], [7.625, 1.341, 16.192], [8.612, 9.061, 12.21], [6.896, 7.843, 14.374], [4.185, 1.027, 14.886], [1.187, 3.212, 13.274], [1.111, 2.533, 15.26]]}, "notes_on_the_results": {"known_limit": "Where our DFT code holds a lanthanide's 4f shell in the core, it uses pslibrary's PAW files with an added f projector. That projector was set by agreement with VASP, so a repeat in VASP isn't wholly independent. "}, "run_times": ["melt and quench of 2 cells with the learned potential PET-MAD, 64 runs (167 atoms): 2,405 to 5,706 s each on 4 vCPUs (AMD EPYC, Intel Xeon).", "r²SCAN relaxation in our DFT code, 128 runs (167 atoms): 357 to 2,439 s each on 16 vCPUs (AMD EPYC, Intel Xeon).", "HSE06 single point in our DFT code, 4 runs (167 atoms): 671 to 1,507 s each on 16 vCPUs (AMD EPYC, Intel Xeon)."]}